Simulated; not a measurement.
{"material": "TaCo₂Ga on 6H-SiC(000-1)", "family": "contacts to silicon carbide", "design": {"semiconductor": "6H-SiC", "face": "(000-1)", "contact": "TaCo2Ga"}, "name": "TaCo₂Ga on 6H-SiC(000-1)", "semiconductor": "6H-SiC", "semiconductor_face": "(000-1)", "contact": "TaCo2Ga", "contact_structure": "relaxed from COD 1524886", "contact_space_group": "Fm-3m", "spin": "parallel moments", "terminating_element": null, "segregated_element": null, "method": "Periodic cells of alternating semiconductor and contact, each with two interfaces and its own orientation of the contact, which takes the strain. The learned potential PET-MAD chose each cell's endings and arrangement. Our DFT code then relaxed all but the semiconductor's middle in r²SCAN (PAW, 480 eV). A barrier joins r²SCAN's Fermi level to the bulk's HSE06 band edges through the electrostatic potential in that middle, with spin–orbit coupling in the valence edge. It is the named face's, and the interface energy is the mean of that face's and the opposite one's. The interface energy is against the bulk semiconductor and the strained contact, whose strain energy is the learned potential's, at the chemical potentials given, which are in the middle of any range that is left free, and against the pure element for any added atoms. That with no reservoir has each cell at the potentials that favour it least, of those that the two crystals allow. A relaxation has settled once its forces are under 0.12 eV/Å and the next step promises under 0.03 eV, or once they are under 0.35 eV/Å and two steps have gained under 0.03 eV.", "check_against_measurements": {"summary": "This method failed its comparison with measurements on such contacts. Against 8 published barriers of cleanly laid or reacted contacts on bare 6H-SiC, it was 0.39 eV off (root mean square), and 0.18 eV too high on average. Seven more, on oxygen-covered 3C-SiC, were 0.71 eV too low. Over all 15, the difference between two contacts was 0.51 eV off, which is worse than the 0.41 eV of predicting none, and had the right sign in only 12 of 23 pairs that differ by 0.2 eV or more. Most compounds, and interface energies, are unchecked. The calculated gaps are 0.11 to 0.14 eV under the measured ones in Hara's thesis (Kyoto University). So these values are this method's, and aren't known to be a real contact's.", "properties": {}}, "notes": ["with one cell, the barrier is that of the arrangement found, and another search could give a different one", "on this polar face the barrier is rough, as the potential's slope in the semiconductor's middle is followed in a straight line to the face", "every interface is clean and at 0 K; the search lets the outer 3 to 4 Å of each crystal mix, which for a reactive metal can take up most or all of the contact, as that may be only 11 Å thick", "the search is short and can miss the lowest arrangement, and the barriers have no image lowering or band bending", "the k-mesh is shifted to leave out the zone's centre, so states at a band's very edge aren't sampled; a negative barrier means that the Fermi level lies in the band, and its size is rough", "VASP supplied the band edges' small steps from the k-mesh to the true extrema, and the spin–orbit shift", "the learned potential has no spin; in r²SCAN the moments were set parallel and no other order was tried, though the real crystal may be antiferromagnetic or nonmagnetic", "the search could add or remove outer atoms, so the element that meets the contact needn't be the one that usually ends this face"], "caution": "Some of these results are doubtful; see the notes after them.", "electron_barrier_eV": 0.91, "hole_barrier_eV": 2.0, "hse06_band_gap_eV": 2.91, "interface_energy_J_per_m2": 2.53, "interface_energy_with_no_reservoir_J_per_m2": 3.2, "values_are": "means over the cells", "cells_without_a_result": 0, "barrier_standard_error_eV": 0.27, "barrier_standard_error_is": "from the 0.27 eV by which such a contact's cells usually scatter", "chemical_potentials_against_the_elements_eV": {"Si": -0.36, "C": -0.36, "Ta": -0.51, "Co": -0.26, "Ga": -0.51}, "cells": [{"contact_face": "(111)", "contact_strains_percent": [-2.6, -2.6], "area_angstrom2": 57.4, "formula": "C56Co31Ga16Si63Ta12", "electron_barrier_eV": 0.91, "hole_barrier_eV": 2.0, "interface_energy_J_per_m2": 2.53, "rough_electron_barrier_at_the_opposite_face_eV": 0.85, "k_mesh": [4, 4, 1], "largest_force_eV_per_angstrom": 0.371, "relaxation_settled": false, "thickest_mixed_layer_angstrom": 0.0, "contact_atoms": 59, "contact_atoms_over_3.6_angstrom_from_the_semiconductors": 36, "structure_from_the_learned_potential": {"lattice_angstrom": [[6.153, 5.329, 0.0], [-7.692, 2.664, 0.0], [-2.103, 1.18, 35.167]], "species": ["Ta", "Ta", "Ta", "Ta", "Co", "Co", "Co", "Ga", "Ga", "Ga", "Ga", "Co", "Co", "Co", "Co", "Si", "Si", "Si", "Si", "Si", "Si", "Si", "C", "C", "C", "C", "C", "C", "C", "Si", "Si", "Si", "Si", "Si", "Si", "Si", "C", "C", "C", "C", "C", "C", "C", "Si", "Si", "Si", "Si", "Si", "Si", "Si", "C", "C", "C", "C", "C", "C", "C", "Si", "Si", "Si", "Si", "Si", "Si", "Si", "C", "C", "C", "C", "C", "C", "C", "Si", "Si", "Si", "Si", "Si", "Si", "Si", "C", "C", "C", "C", "C", "C", "C", "Si", "Si", "Si", "Si", "Si", "Si", "Si", "C", "C", "C", "C", "C", "C", "C", "Si", "Si", "Si", "Si", "Si", "Si", "Si", "C", "C", "C", "C", "C", "C", "C", "Si", "Si", "Si", "Si", "Si", "Si", "Si", "C", "C", "C", "C", "C", "C", "C", "Si", "Si", "Si", "Si", "Si", "Si", "Si", "Co", "Co", "Co", "Co", "Co", "Co", "Co", "Ga", "Ga", "Ga", "Ga", "Co", "Ta", "Ta", "Ta", "Ta", "Co", "Co", "Co", "Co", "Ga", "Ga", "Ga", "Ga", "Co", "Co", "Co", "Co", "Ta", "Ta", "Ta", "Ta", "Co", "Co", "Co", "Co", "Ga", "Ga", "Ga", "Ga", "Co", "Co", "Co", "Co"], "cartesian_positions_angstrom": [[-0.176, 0.143, -14.589], [3.001, 2.748, -14.417], [-4.023, 1.616, -14.385], [-1.183, 4.059, -14.243], [-0.238, 6.326, -13.778], [3.626, 5.086, -13.761], [0.613, 2.338, -13.754], [1.244, 4.528, -12.936], [-2.468, 5.95, -12.779], [-1.727, 1.838, -12.748], [-5.496, 3.347, -12.752], [-0.1, 0.161, -12.222], [1.687, 6.614, -11.928], [2.989, 3.226, -11.938], [-3.074, 3.662, -11.958], [-0.074, 7.165, -10.452], [0.01, 1.68, -10.43], [4.674, 4.484, -10.429], [1.545, 4.449, -10.411], [-1.556, 4.429, -10.42], [-3.043, 1.81, -10.302], [-4.642, 4.408, -10.29], [-0.004, 3.523, -9.872], [1.514, 6.228, -9.805], [3.096, 3.58, -9.793], [-1.534, 6.185, -9.762], [-1.548, 0.897, -9.7], [-3.078, 3.567, -9.717], [-6.152, 3.548, -9.678], [0.001, 3.546, -7.919], [1.529, 6.228, -7.897], [-1.536, 6.209, -7.874], [3.08, 3.563, -7.887], [-1.54, 0.888, -7.837], [-6.157, 3.549, -7.827], [-3.072, 3.564, -7.835], [0.004, 5.32, -7.277], [3.062, 5.332, -7.259], [1.538, 2.676, -7.265], [-1.529, 2.673, -7.25], [-3.081, 5.339, -7.248], [-4.609, 2.66, -7.242], [-1.542, 7.983, -7.234], [-4.612, 2.661, -5.344], [-3.077, 5.333, -5.348], [-1.53, 2.669, -5.349], [0.003, 5.325, -5.363], [0.0, -0.005, -5.343], [1.54, 2.672, -5.357], [3.071, 5.33, -5.354], [-6.152, 3.556, -4.725], [3.077, 3.555, -4.723], [-3.074, 3.553, -4.723], [-1.534, 6.212, -4.723], [-1.541, 0.888, -4.724], [0.004, 3.555, -4.723], [1.535, 6.214, -4.723], [-6.153, 3.553, -2.831], [3.077, 3.553, -2.831], [-3.077, 3.553, -2.831], [-1.538, 6.217, -2.831], [-1.538, 0.888, -2.831], [0.0, 3.553, -2.831], [1.538, 6.217, -2.831], [0.0, 1.776, -2.204], [1.538, 4.441, -2.204], [-4.615, 4.441, -2.204], [4.615, 4.441, -2.204], [-3.077, 1.776, -2.204], [-1.538, 4.441, -2.204], [0.0, 7.105, -2.204], [0.0, 1.776, -0.317], [1.538, 4.441, -0.317], [-4.615, 4.441, -0.317], [4.615, 4.441, -0.317], [-3.077, 1.776, -0.317], [-1.538, 4.441, -0.317], [0.0, 7.105, -0.317], [-4.615, 2.664, 0.307], [-3.077, 5.329, 0.307], [-1.538, 2.664, 0.307], [0.0, 5.329, 0.307], [0.0, 0.0, 0.307], [1.538, 2.664, 0.307], [3.077, 5.329, 0.307], [-4.615, 2.664, 2.2], [-3.077, 5.329, 2.2], [-1.538, 2.664, 2.2], [0.0, 5.329, 2.2], [0.0, 0.0, 2.2], [1.538, 2.664, 2.2], [3.077, 5.329, 2.2], [0.0, 1.776, 2.831], [1.538, 4.441, 2.831], [-4.615, 4.441, 2.831], [4.615, 4.441, 2.831], [-3.077, 1.776, 2.831], [-1.538, 4.441, 2.831], [0.0, 7.105, 2.831], [-0.0, 1.774, 4.718], [1.537, 4.446, 4.716], [-4.615, 4.436, 4.713], [4.613, 4.44, 4.713], [-3.083, 1.77, 4.716], [-1.537, 4.44, 4.714], [0.006, 7.1, 4.716], [-6.15, 3.543, 5.345], [3.069, 3.552, 5.341], [-3.074, 3.542, 5.342], [-1.533, 6.22, 5.341], [-1.547, 0.887, 5.344], [0.005, 3.558, 5.346], [1.538, 6.214, 5.386], [3.057, 3.54, 7.219], [-3.059, 3.535, 7.22], [-1.537, 6.236, 7.22], [-1.55, 0.894, 7.225], [-6.156, 3.535, 7.226], [0.013, 3.556, 7.229], [1.538, 6.213, 7.299], [-3.077, 5.324, 7.759], [1.539, 2.631, 7.849], [-0.028, 0.014, 7.85], [-1.511, 2.676, 7.852], [3.08, 5.297, 7.901], [-4.592, 2.676, 7.901], [-0.026, 5.34, 7.904], [-3.077, 5.317, 9.561], [1.373, 2.336, 9.72], [-0.204, 0.309, 9.72], [-1.167, 2.683, 9.724], [3.162, 5.261, 9.804], [-4.605, 2.758, 9.805], [-0.098, 5.313, 9.812], [-2.717, 6.848, 11.055], [-1.916, 4.257, 11.065], [-4.579, 4.847, 11.061], [1.55, 6.213, 11.095], [-6.309, 2.776, 11.236], [0.72, 3.802, 11.233], [-2.094, 1.374, 11.244], [0.019, 1.774, 12.21], [2.901, 4.434, 12.243], [-3.743, 2.935, 12.245], [-0.661, 5.915, 12.266], [-3.062, 5.322, 13.117], [5.363, 4.997, 13.656], [-1.41, 3.508, 13.668], [2.238, 2.121, 13.66], [1.557, 6.205, 13.778], [-3.797, 3.144, 14.688], [0.019, 1.766, 14.759], [-0.805, 5.77, 14.712], [3.113, 4.368, 14.681], [-6.12, 2.625, 15.491], [-2.329, 1.317, 15.441], [-3.052, 5.316, 15.568], [0.795, 4.013, 15.486], [5.39, 4.905, 16.211], [1.545, 6.199, 16.42], [2.317, 2.199, 16.195], [-1.509, 3.513, 16.237], [3.138, 4.361, 17.233], [-0.833, 5.754, 17.268], [0.041, 1.762, 17.206], [-3.814, 3.162, 17.242], [-6.116, 2.627, 18.143], [-2.29, 1.315, 17.983], [-3.063, 5.3, 18.481], [0.782, 4.011, 18.114], [5.429, 4.886, 18.915], [1.543, 6.19, 18.941], [2.308, 2.208, 18.922], [-1.501, 3.536, 18.926], [3.139, 4.434, 19.774], [-0.767, 5.756, 19.848], [0.025, 1.791, 19.763], [-3.832, 3.068, 19.786]]}, "structure_relaxed_in_r2scan": {"lattice_angstrom": [[6.153, 5.329, 0.0], [-7.692, 2.664, 0.0], [-2.098, 1.174, 35.144]], "species": ["Ta", "Ta", "Ta", "Ta", "Co", "Co", "Co", "Ga", "Ga", "Ga", "Ga", "Co", "Co", "Co", "Co", "Si", "Si", "Si", "Si", "Si", "Si", "Si", "C", "C", "C", "C", "C", "C", "C", "Si", "Si", "Si", "Si", "Si", "Si", "Si", "C", "C", "C", "C", "C", "C", "C", "Si", "Si", "Si", "Si", "Si", "Si", "Si", "C", "C", "C", "C", "C", "C", "C", "Si", "Si", "Si", "Si", "Si", "Si", "Si", "C", "C", "C", "C", "C", "C", "C", "Si", "Si", "Si", "Si", "Si", "Si", "Si", "C", "C", "C", "C", "C", "C", "C", "Si", "Si", "Si", "Si", "Si", "Si", "Si", "C", "C", "C", "C", "C", "C", "C", "Si", "Si", "Si", "Si", "Si", "Si", "Si", "C", "C", "C", "C", "C", "C", "C", "Si", "Si", "Si", "Si", "Si", "Si", "Si", "C", "C", "C", "C", "C", "C", "C", "Si", "Si", "Si", "Si", "Si", "Si", "Si", "Co", "Co", "Co", "Co", "Co", "Co", "Co", "Ga", "Ga", "Ga", "Ga", "Co", "Ta", "Ta", "Ta", "Ta", "Co", "Co", "Co", "Co", "Ga", "Ga", "Ga", "Ga", "Co", "Co", "Co", "Co", "Ta", "Ta", "Ta", "Ta", "Co", "Co", "Co", "Co", "Ga", "Ga", "Ga", "Ga", "Co", "Co", "Co", "Co"], "cartesian_positions_angstrom": [[-0.181, 0.142, -14.506], [2.997, 2.74, -14.369], [-4.026, 1.614, -14.36], [-1.161, 4.07, -14.264], [-0.239, 6.314, -13.723], [3.637, 5.082, -13.657], [0.615, 2.336, -13.627], [1.254, 4.537, -12.913], [-2.456, 5.927, -12.762], [-1.714, 1.86, -12.723], [-5.491, 3.32, -12.722], [-0.106, 0.15, -12.137], [1.699, 6.606, -11.878], [3.003, 3.251, -11.864], [-3.067, 3.671, -11.944], [-0.056, 7.16, -10.45], [0.021, 1.7, -10.423], [4.638, 4.458, -10.418], [1.544, 4.454, -10.403], [-1.556, 4.426, -10.412], [-3.033, 1.812, -10.289], [-4.638, 4.401, -10.269], [0.0, 3.53, -9.858], [1.524, 6.232, -9.78], [3.089, 3.573, -9.758], [-1.54, 6.184, -9.771], [-1.541, 0.893, -9.711], [-3.073, 3.568, -9.691], [-6.142, 3.541, -9.67], [0.006, 3.539, -7.916], [1.532, 6.226, -7.89], [-1.536, 6.209, -7.876], [3.077, 3.567, -7.873], [-1.53, 0.885, -7.84], [-6.163, 3.544, -7.822], [-3.066, 3.564, -7.826], [0.002, 5.315, -7.279], [3.071, 5.341, -7.252], [1.543, 2.667, -7.257], [-1.525, 2.669, -7.245], [-3.084, 5.341, -7.24], [-4.607, 2.664, -7.242], [-1.544, 7.976, -7.224], [-4.612, 2.661, -5.35], [-3.076, 5.333, -5.344], [-1.526, 2.667, -5.35], [0.002, 5.324, -5.368], [0.002, -0.007, -5.34], [1.542, 2.67, -5.359], [3.072, 5.333, -5.353], [-6.15, 3.555, -4.721], [3.077, 3.558, -4.721], [-3.072, 3.549, -4.722], [-1.532, 6.212, -4.719], [-1.538, 0.889, -4.721], [0.009, 3.554, -4.72], [1.533, 6.216, -4.721], [-6.153, 3.553, -2.831], [3.077, 3.553, -2.831], [-3.077, 3.553, -2.831], [-1.538, 6.217, -2.831], [-1.538, 0.888, -2.831], [0.0, 3.553, -2.831], [1.538, 6.217, -2.831], [0.0, 1.776, -2.204], [1.538, 4.441, -2.204], [-4.615, 4.441, -2.204], [4.615, 4.441, -2.204], [-3.077, 1.776, -2.204], [-1.538, 4.441, -2.204], [0.0, 7.105, -2.204], [0.0, 1.776, -0.317], [1.538, 4.441, -0.317], [-4.615, 4.441, -0.317], [4.615, 4.441, -0.317], [-3.077, 1.776, -0.317], [-1.538, 4.441, -0.317], [0.0, 7.105, -0.317], [-4.615, 2.664, 0.307], [-3.077, 5.329, 0.307], [-1.538, 2.664, 0.307], [0.0, 5.329, 0.307], [0.0, 0.0, 0.307], [1.538, 2.664, 0.307], [3.077, 5.329, 0.307], [-4.615, 2.664, 2.2], [-3.077, 5.329, 2.2], [-1.538, 2.664, 2.2], [0.0, 5.329, 2.2], [0.0, 0.0, 2.2], [1.538, 2.664, 2.2], [3.077, 5.329, 2.2], [0.0, 1.776, 2.831], [1.538, 4.441, 2.831], [-4.615, 4.441, 2.831], [4.615, 4.441, 2.831], [-3.077, 1.776, 2.831], [-1.538, 4.441, 2.831], [0.0, 7.105, 2.831], [-0.0, 1.773, 4.721], [1.536, 4.445, 4.721], [-4.616, 4.434, 4.715], [4.613, 4.442, 4.715], [-3.082, 1.77, 4.721], [-1.534, 4.438, 4.715], [0.005, 7.102, 4.721], [-6.149, 3.543, 5.357], [3.07, 3.551, 5.34], [-3.073, 3.544, 5.344], [-1.535, 6.219, 5.343], [-1.548, 0.888, 5.354], [0.006, 3.557, 5.356], [1.537, 6.215, 5.393], [3.06, 3.536, 7.224], [-3.055, 3.54, 7.229], [-1.543, 6.237, 7.228], [-1.554, 0.902, 7.237], [-6.16, 3.527, 7.239], [0.022, 3.556, 7.24], [1.538, 6.213, 7.32], [-3.078, 5.325, 7.772], [1.545, 2.618, 7.849], [-0.042, 0.014, 7.852], [-1.502, 2.687, 7.852], [3.081, 5.289, 7.913], [-4.586, 2.68, 7.914], [-0.035, 5.343, 7.917], [-3.09, 5.319, 9.593], [1.381, 2.304, 9.724], [-0.235, 0.314, 9.727], [-1.141, 2.71, 9.729], [3.171, 5.212, 9.821], [-4.562, 2.791, 9.822], [-0.143, 5.325, 9.827], [-2.696, 6.861, 11.068], [-1.925, 4.235, 11.071], [-4.607, 4.861, 11.076], [1.551, 6.21, 11.089], [-6.277, 2.772, 11.216], [0.708, 3.827, 11.215], [-2.116, 1.36, 11.218], [0.016, 1.768, 12.231], [2.915, 4.426, 12.262], [-3.752, 2.953, 12.265], [-0.677, 5.903, 12.276], [-3.069, 5.32, 13.1], [5.373, 4.98, 13.692], [-1.421, 3.511, 13.693], [2.24, 2.133, 13.696], [1.552, 6.208, 13.762], [-3.814, 3.124, 14.678], [0.017, 1.766, 14.779], [-0.78, 5.766, 14.686], [3.098, 4.402, 14.676], [-6.134, 2.642, 15.47], [-2.301, 1.325, 15.455], [-3.063, 5.321, 15.53], [0.789, 3.994, 15.472], [5.405, 4.881, 16.32], [1.556, 6.206, 16.325], [2.311, 2.208, 16.337], [-1.522, 3.542, 16.321], [3.098, 4.423, 17.229], [-0.762, 5.76, 17.246], [0.01, 1.77, 17.252], [-3.829, 3.105, 17.233], [-6.14, 2.654, 18.121], [-2.3, 1.319, 18.073], [-3.062, 5.315, 18.182], [0.783, 3.987, 18.132], [5.422, 4.861, 18.951], [1.528, 6.196, 18.974], [2.327, 2.209, 18.967], [-1.524, 3.563, 18.978], [3.123, 4.437, 19.781], [-0.761, 5.757, 19.846], [0.012, 1.786, 19.801], [-3.832, 3.066, 19.799]]}}], "notes_on_the_results": {"notes": ["the relaxation of cell 1 stopped before it had settled, so those values aren't a fully relaxed interface's", "the search could add or remove atoms at the chemical potentials given, as if from a reservoir, and the interface energy includes what that gained; had the two crystals been their only source, with pure elements left over, the same cells would give 3.20 J/m², or less if those elements reacted in turn"]}, "run_times": ["structure search with the learned potential PET-MAD (178 atoms): 816 s on 16 vCPUs (AMD EPYC).", "r²SCAN relaxation in our DFT code (178 atoms): 4,459 s on 16 vCPUs (AMD EPYC).", "r²SCAN single point in our DFT code (178 atoms): 8,101 s on 16 vCPUs (AMD EPYC)."]}